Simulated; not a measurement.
{"formula": "GaTaO4", "space_group": "Pna2_1", "property": "lattice thermal conductivity", "of": {"temperature_K": 600}, "method": {"name": "the phonons' Boltzmann equation with three-phonon, four-phonon and isotope scattering, and wave-like tunnelling between branches, on forces from r²SCAN", "program": "The DFT code, phono3py 4.13 and FourPhonon 1.3, with our own scripts for the force constants", "known_error": "In our test of r²SCAN near 300 K on 7 crystals with such strongly damped phonons, it was typically a factor of 1.4 from the measured value, and mostly too low."}, "notes": ["The crystal is taken as perfectly ordered, and any mixing of its elements on one kind of site, as in a solid solution, would usually lower the conductivity, and greatly if their masses differ widely.", "The conductivity is a mean over directions, for the perfect lattice as it is at 0 K, whether or not that survives to this temperature.", "The force constants were fitted to the forces in 70 randomly displaced supercells, with Born charges found by perturbation theory with r²SCAN.", "The strongest bonds set the cubic forces' share, which says little of a loosely held atom.", "The carriers' medians are weighted by the heat that each mode carries, and that of the free path needn't be the product of the other two. These medians follow whichever modes still carry the heat, so more scattering can raise them.", "Branches are counted from the lowest at each wavevector.", "The phonons' mesh has 245 wavevectors, and a listed mode's share of the heat is that of all its equivalent wavevectors together. The modes nearest Γ also stand for the longer waves that the mesh misses, so their shares, and those of the lowest frequencies, depend on the mesh.", "Tunnelling between branches is in the conductivity, and is left out of the shares of the heat and of the medians.", "Wavevectors q are in the reciprocal axes of the conventional cell.", "The values leave out spin–orbit coupling.", "The remaining notes are on the crystal's structure and ground state.", "In a wide-gap oxide of Ti, V, Nb, Ta, Mo or W, the gap in r²SCAN is typically 0 to 15% below the measured edge of absorption, by our tests."], "caution": "Some of these results are doubtful; see the notes after them.", "structure": {"cell": {"a": 5.57, "b": 9.259, "c": 4.956}, "sites": [["Ga", "4a", 0.0677, 0.1208, 0], ["Ta", "4a", 0.0834, 0.6273, 0.0176], ["O", "4a", 0.1222, 0.2372, 0.3297], ["O", "4a", 0.1371, 0.5089, 0.675], ["O", "4a", 0.1389, 0.0131, 0.6716], ["O", "4a", 0.1463, 0.7412, 0.3314]], "relaxed_in": "r²SCAN", "starting_structure": "a calculated one from the Materials Project"}, "values": {"conductivity_W_per_m_K": 2.6, "conductivity_by_axis_W_per_m_K": {"a": 2.0, "b": 2.8, "c": 2.9}, "isotopically_pure_conductivity_W_per_m_K": 2.6, "conductivity_in_100_nm_grains_W_per_m_K": 2.2, "conductivity_by_axis_within_one_100_nm_grain_W_per_m_K": {"a": 1.8, "b": 2.3, "c": 2.6}, "frequency_below_which_heat_is_carried_in_100_nm_grains_cm-1": {"50%": 74, "90%": 340}, "percent_of_heat_by_the_lowest_three_branches_in_100_nm_grains": 58, "lattice_thermal_diffusivity_mm2_per_s": 0.71, "isochoric_heat_capacity_MJ_per_m3_K": 3.57, "heat_carriers": {"median_free_path_nm": 13, "median_speed_km_per_s": 2.7, "median_lifetime_ps": 3.3, "percent_of_heat_capacity_that_carries_half_the_heat": 0.48}, "frequency_below_which_heat_is_carried_cm-1": {"50%": 62, "90%": 307}, "percent_of_heat_by_frequency_cm-1": {"0 to 50": 36, "50 to 100": 35, "100 to 150": 8, "150 to 200": 5, "200 to 250": 2, "250 to 300": 3, "300 to 350": 3, "350 to 400": 2, "400 to 450": 1, "over 450": 4}, "percent_of_heat_by_branch": {"1": 20, "2": 21, "3": 25, "4": 3, "5": 4, "6": 1, "7 to 72": 26}, "modes_that_carry_the_most_heat": [{"branch": 3, "at": "q = (0, 1/5, 0)", "equivalent_wavevectors": 2, "frequency_cm-1": 45, "speed_km_per_s": 6.1, "lifetime_ps": 17, "percent_of_heat": 7.1}, {"branch": 3, "at": "q = (0, 1/5, 1/7)", "equivalent_wavevectors": 4, "frequency_cm-1": 77, "speed_km_per_s": 5.6, "lifetime_ps": 5.3, "percent_of_heat": 4.4}, {"branch": 3, "at": "q = (0, 0, 1/7)", "equivalent_wavevectors": 2, "frequency_cm-1": 60, "speed_km_per_s": 5.6, "lifetime_ps": 7.5, "percent_of_heat": 4.1}, {"branch": 1, "at": "q = (1/7, 1/5, 0)", "equivalent_wavevectors": 4, "frequency_cm-1": 33, "speed_km_per_s": 2.7, "lifetime_ps": 21, "percent_of_heat": 3.8}, {"branch": 2, "at": "q = (0, 1/5, 0)", "equivalent_wavevectors": 2, "frequency_cm-1": 27, "speed_km_per_s": 3.6, "lifetime_ps": 21, "percent_of_heat": 3.2}, {"branch": 3, "at": "q = (1/7, 0, 0)", "equivalent_wavevectors": 2, "frequency_cm-1": 51, "speed_km_per_s": 5.8, "lifetime_ps": 6.2, "percent_of_heat": 3.1}, {"branch": 2, "at": "q = (0, 0, 1/7)", "equivalent_wavevectors": 2, "frequency_cm-1": 35, "speed_km_per_s": 3.4, "lifetime_ps": 13, "percent_of_heat": 2.5}, {"branch": 2, "at": "q = (1/7, 1/5, 1/7)", "equivalent_wavevectors": 8, "frequency_cm-1": 48, "speed_km_per_s": 2.9, "lifetime_ps": 5.8, "percent_of_heat": 2.3}], "heat_capacity_weighted_anharmonic_linewidth_percent_of_frequency": 5.4, "cubic_forces_at_classical_thermal_displacements_percent_of_harmonic": 19, "four_phonon_percent_of_heat_carrying_phonons_scattering": 10, "tunnelling_percent_of_conductivity": 35}, "ground_state": {"method": "r²SCAN", "program": "dft", "energy_above_hull_meV_per_atom": 32, "magnetic_order": "none"}, "notes_on_the_results": {"notes": ["The conductivity would be 7% higher without four-phonon scattering, and unchanged in the relaxation-time approximation.", "Our own correction for the longest sound waves, which phono3py's mesh samples poorly, gives 12% of the conductivity.", "The grains' walls are taken to scatter every phonon. The conductivity in grains includes 0.90 W/(m K) of tunnelling, which was calculated again with the walls' scattering added to the modes' widths. The values by axis within one grain include tunnelling.", "Tunnelling isn't calculated again for the mean values without four-phonon scattering and with one isotope of each element, but is held at 0.90 W/(m K).", "By the fitted force constants, the lowest optical mode at Γ is 92 cm⁻¹, with 76% of its kinetic energy on Ta and 15% on Ga; and the lowest mode of the waves that double the cell, at q = (0, 1/2, 0), is 54 cm⁻¹, moving the atoms mostly along a, with 62% of its kinetic energy on Ta, 20% on Ga and 18% on O. A mode can be low because its atoms are heavy, so these shares needn't show which atom is held most loosely.", "At 600 K its phonons are strongly damped. Heat then also shifts their frequencies, which is left out, and can change the value by a third or more.", "A separate calculation of its harmonic spectrum, by frozen waves, found no imaginary mode at its own wavevectors.", "The remaining notes are on the crystal's structure and ground state.", "The crystal lies 32 meV per atom above another structure of this formula, one built by analogy with a form of InTaO₄, in space group P2/c."]}, "run_times": {"this_property": ["Drawing of randomly displaced supercells: 2 s on 4 vCPUs (AMD EPYC).", "r²SCAN single point, 74 runs: from 9 s (96 atoms, 4 k-points) to 69 s (120 atoms, 4 k-points) on 16 vCPUs (Intel Xeon), summing to 26 min.", "r²SCAN DFPT permittivity and Born charges with their ground state (24 atoms, 36 k-points, further k-points of its own for the field's response): 45 s on 16 vCPUs (Intel Xeon).", "phono3py and FourPhonon, phonon Boltzmann transport with three-phonon scattering and randomly sampled four-phonon processes, after a fit of force constants to given forces (24 atoms, 245 three-phonon q-points): 6.0 min on 16 vCPUs (AMD EPYC).", "Together these used 8.7 vCPU-hours."]}}